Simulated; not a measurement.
{"formula": "SrSeO4", "space_group": "P2_1/c", "property": "an insulator's gap by self-consistent GW, with excitons in the screening", "method": {"name": "QSGW with the vertex, starting from the crystal as relaxed in r²SCAN", "program": "VASP 6.6.1; our DFT code", "as_run": ["QSGW with the vertex, by VASP on top of our DFT code's G₀W₀, on the structure that r²SCAN relaxed in our DFT code, without spin–orbit coupling or phonons. Starting from HSE06, the levels and orbitals are iterated in both G and the screening, first plainly and then with the attraction between electrons and holes in the screening."], "by_quantity": ["band gap, least direct gap: QSGW with the vertex"], "in_general": "Quasiparticle self-consistent GW, with a vertex that adds the attraction between electrons and holes to its screening, and so removes most of plain QSGW's excess. A like method missed measured gaps by 0.3 eV on average over 101 crystals (Großmann and colleagues, 2025). Spin–orbit coupling and phonons, which both narrow gaps, are left out. Our DFT code calculates the first step and VASP the further cycles. Our own scripts extrapolate the first step in plane waves and k-points, add the cycles' change, corrected for their coarse mesh, and interpolate onto denser bands.", "caveats": ["The vertex's step is from 4 k-points, with 76 filled bands and 32 empty ones. The numerical error is about ±0.51 eV, its largest part from the vertex's bands and cycles."]}, "notes": ["QSGW with the vertex, by VASP on top of our DFT code's G₀W₀, on the structure that r²SCAN relaxed in our DFT code, without spin–orbit coupling or phonons. Starting from HSE06, the levels and orbitals are iterated in both G and the screening, first plainly and then with the attraction between electrons and holes in the screening.", "The attraction between electrons and holes makes the electrons screen more strongly, and that is what narrows the gap."], "structure": {"cell": {"a": 6.871, "b": 7.355, "c": 8.665, "beta": 127.03}, "sites": [["Sr", "4e", 0.1787, 0.1567, 0.2795], ["Se", "4e", 0.3085, 0.665, 0.1935], ["O", "4e", 0.1165, 0.6621, 0.6148], ["O", "4e", 0.1913, 0.5047, 0.2469], ["O", "4e", 0.3287, 0.6099, 0.0194], ["O", "4e", 0.4108, 0.2152, 0.1241]], "relaxed_in": "r²SCAN", "starting_structure": "a measured one from the Crystallography Open Database"}, "values": {"band_gap_by_QSGW_with_the_vertex_in_eV": 8.33, "least_direct_gap_by_QSGW_with_the_vertex_in_eV": 8.36}, "notes_on_the_results": {"notes": ["Band gap by QSGW with the vertex: 8.33 eV, indirect, from the zone-boundary point k = (0.5, 0, 0) to Γ. The least direct gap is 8.36 eV, at Γ. Other k-points, in another valley or along a flat band, lie so near an edge in energy that whether the gap is direct is too close to tell. Taken at face value, the valence band is 0.03 eV lower at Γ than at the zone-boundary point k = (0.5, 0, 0). Here k is in the reciprocal axes of the conventional cell.", "Between the two edge states HSE06 gives a gap of 5.97 eV, one step of GW from it gives 7.83, QSGW gives 8.75 and QSGW with the vertex gives 8.33."], "on_the_method": {"uncertainty_of_the_calculation": {"band gap": "0.51 eV"}}}, "run_times": {"this_calculation": ["Our DFT code, G₀W₀@HSE06 quasiparticle energies with their ground state (24 atoms, 2×2×2 k-mesh, 894 bands, 100 eV screening cutoff): 69 s on 16 vCPUs (Intel Xeon).", "Our DFT code, G₀W₀@HSE06 quasiparticle energies with their ground state (24 atoms, 20 k-points, 894 bands, 100 eV screening cutoff): 35 s on 60 vCPUs (AMD EPYC).", "Our DFT code, G₀W₀@r²SCAN quasiparticle energies with their ground state, 3 runs (24 atoms, 2 k-points): from 14 s (894 bands, 100 eV screening cutoff) to 67 s (1,782 bands, 165 eV screening cutoff) on 4 vCPUs (AMD EPYC), summing to 1.8 min.", "Our DFT code, G₀W₀@r²SCAN quasiparticle energies with their ground state (24 atoms, 2 k-points, 3,428 bands, 260 eV screening cutoff): 1.9 min on 16 vCPUs (Intel Xeon).", "Our DFT code, r²SCAN single point with band energies (24 atoms, 36 k-points, bands at 5 k-points): 12 s on 4 vCPUs (AMD EPYC)."]}}